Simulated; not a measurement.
{"formula": "La6Bi2SbTe3", "space_group": "C2/m", "property": "orbital make-up of the electronic states", "method": {"name": "r²SCAN+rVV10, with Löwdin's projections of the states", "program": "our DFT code", "known_error": "In our tests on 61 crystals, our DFT code and VASP agreed within 0.05 eV on a centre and 1 point on a share nine times in ten, but another choice of orbitals often changes a share by 10 to 60% of itself, and typically moves a centre by 0.1 eV, or by 0.3 for an early metal's d and 0.7 for a metal's p."}, "notes": ["Our DFT code projects the states on free atoms' orbitals, made orthogonal by Löwdin's method, and our own script averages over energy, so counts and shares are approximate.", "A shell's centre is the mean energy of the middle 80% of its filled states, over all its element's atoms, and its marks are the means around their 10% and 90% points. Its count includes its share of the bonds, so a formally empty shell has one too.", "Energies are from the Fermi level, and states are counted down to −12 eV, or −17 for La 5d, Bi 6s, Bi 6p, Sb 5s, Sb 5p, Te 5s and Te 5p. A shell may have gaps between its marks, so its centre is a mean and needn't be a level. Weight in a distant band can pull a mark far out, and the centre too.", "Densities of states are of both spins, and are converged to about 5%, except beside narrow peaks and in dips. Those at the Fermi level are averaged over about 0.1 eV, so beside a steep edge they take in its tail.", "The rest of the states lies in shells that aren't named, such as most elements' outer s, or in no orbital, as between the atoms. Most metals' empty p shells aren't projected on, so their neighbours' counts and shares take in part of that weight.", "The d shell of La is wide enough to take in part of the neighbours' states, so its weight in the filled states and at the Fermi level can be too high.", "The f shell of La is empty in the free atom, so its count is mixed in from other states, and its weight in the filled states and at the Fermi level depends much on the projection.", "These states are calculated without spin–orbit coupling, which would split Bi 6p, Sb 5p and Te 5p."], "structure": {"cell": {"a": 20.107, "b": 4.627, "c": 9.22, "beta": 103.03}, "sites": [["La", "4i", 0.1641, 0, 0.083], ["La", "4i", 0.1669, 0, 0.5825], ["La", "4i", 0.4999, 0, 0.2436], ["Bi", "4i", 0.3334, 0, 0.6664], ["Sb", "2a", 0, 0, 0], ["Te", "2c", 0, 0, 0.5], ["Te", "4i", 0.3324, 0, 0.1663]], "relaxed_in": "r²SCAN+rVV10", "starting_structure": "a calculated one from the Alexandria database"}, "values": {"filled_shells": {"La 5d": {"electrons_per_atom": 2.1, "centre_eV": null, "lower_mark_eV": null, "upper_mark_eV": -0.4}, "La 4f": {"electrons_per_atom": 0.2, "centre_eV": -1.97, "lower_mark_eV": -4.1, "upper_mark_eV": -0.2}, "Bi 6s": {"electrons_per_atom": 1.6, "centre_eV": -10.89, "lower_mark_eV": -11.0, "upper_mark_eV": -10.8}, "Bi 6p": {"electrons_per_atom": 3.7, "centre_eV": -2.34, "lower_mark_eV": -3.3, "upper_mark_eV": -1.8}, "Sb 5s": {"electrons_per_atom": 1.5, "centre_eV": -9.33, "lower_mark_eV": -9.4, "upper_mark_eV": -9.2}, "Sb 5p": {"electrons_per_atom": 3.7, "centre_eV": -2.49, "lower_mark_eV": -3.4, "upper_mark_eV": -2.0}, "Te 5s": {"electrons_per_atom": 1.6, "centre_eV": -12.14, "lower_mark_eV": -12.3, "upper_mark_eV": -12.0}, "Te 5p": {"electrons_per_atom": 4.4, "centre_eV": -3.92, "lower_mark_eV": -4.6, "upper_mark_eV": -2.9}}, "states_at_the_fermi_level_per_eV_per_atom": 0.44, "mean_states_per_eV_per_atom_in_ranges_from_the_fermi_level": {"−1.5 to 0 eV": 0.17, "−0.3 to 0 eV": 0.39, "0 to 0.3 eV": 0.53, "0 to 1.5 eV": 2.31}, "shares_at_the_fermi_level_percent": {"La 5d": 72, "La 4f": 14, "Bi 6p": 3, "Te 5p": 3, "Sb 5p": 1, "the rest": 5}, "states_at_the_fermi_level_per_eV_per_atom_of_its_element": {"La 5d": 0.64, "La 4f": 0.13, "Bi 6s": 0.002, "Bi 6p": 0.09, "Sb 5s": 0.002, "Sb 5p": 0.07, "Te 5s": 0.004, "Te 5p": 0.058}}, "ground_state": {"method": "r²SCAN+rVV10", "program": "our DFT code", "energy_above_hull_meV_per_atom": 2, "magnetic_order": "none"}, "notes_on_the_results": {"notes": ["Part of La 5d lies far down, among the s bands, which pull its lower mark down to −7.9 eV, and can pull its centre too, which comes out at −2.81 eV, so neither is given as a value.", "Within 1.5 eV of the Fermi level the density of states, per eV and atom and averaged over about 0.1 eV, is highest (13.26) at the upper end of that range. Within 1.5 eV of the Fermi level it is lowest (0.005) at −1.25 eV."]}, "run_times": {"this_property": ["Our DFT code, r²SCAN+rVV10 single point with density of states (12 atoms, 256 k-points, 1,800-point k-mesh for the density of states): 2.1 min on 16 vCPUs (AMD EPYC)."]}}